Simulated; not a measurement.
{"reaction": "HfCl3(OPh) → HfCl3 + OPh", "what": "Loss of OPh from trichloro(phenoxo)hafnium as a radical, in the gas", "ligands": {"OPh": "phenoxo"}, "about": "Each species is calculated as one uncharged molecule in vacuum, in its lowest form found, whatever its form in a real solid, liquid or vapour. Molecules are chosen to fill series, and some have never been made.", "series": ["Loss of OPh from MCl3(OPh) as a radical, in the gas", "Loss of X from HfCl3X as a radical, in the gas"], "method": {"program": "The DFT code, in Gaussian basis sets, with all electrons and scalar relativity (X2C).", "structures": "Shapes, conformers and spins were searched with the learned potential OrbMol-v2. The lowest few of each spin were then relaxed in PBE0-D3(BJ), which also gave the harmonic vibrations. That used x2c-TZVPPall on C and H, and the energies' basis on other atoms.", "energies": "Single points on those structures, each with a search for lower electronic states, in x2c-TZVPPall (quadruple zeta from K on) with added diffuse functions, and with no counterpoise correction. Open shells are unrestricted, and so is a singlet where that lowers it. Each species has the spin that is lowest in ωB97M-V, which is the main method. ωB97M(2) is a double hybrid. Its second-order term can fail badly for a partly filled d shell, above all in the first row.", "CCSD(T)": "On restricted Hartree–Fock orbitals, in x2c-TZVPPall, plus MP2's change on going to x2c-QZVPPall with added diffuse functions. Hf to Hg instead have cc-pwCVTZ-PP and cc-pwCVQZ-PP, with core potentials. The valence is correlated, with any shells just under it, and the rest is frozen. It isn't extrapolated to a complete basis.", "thermal_terms": "An ideal gas at 1 bar, of rigid rotors with PBE0-D3(BJ)'s unscaled harmonic vibrations. The entropy of modes under about 100 cm⁻¹ is damped by Grimme's formula. Only one conformer counts, so entropies and free energies of floppy molecules are rough. All the methods share these terms, and the spin–orbit shift.", "charges_and_bond_orders": "Intrinsic charges and spin populations come from the DFT code's own form of intrinsic atomic orbitals, and bond orders are Wiberg–Mayer indices in similar orbitals.", "spin_orbit_coupling": "Its shift is that of self-consistent two-component PBE0, in a triple-zeta basis with spin–orbit core potentials on heavy atoms. A light degenerate radical has its first-order lowering instead, and a free F, Cl or Br atom has its hydride's shift plus that lowering (an atom's from the DFT code's built-in PBE atom)."}, "check_against_measurements": "This reaction counts as unchecked, as the check had too few cases like it. On 30 measured transition metals' bond enthalpies (nearly all to F, Cl or methyl, and none of them to Zr or Hf), ωB97M-V is off by a mean of 18 kJ/mol (4.8%), and passes the marks that were set beforehand.", "check_of_the_search": "Of 139 random reactions that were searched again, with 2.5 times the effort and other random starts, 0 of 263 species and 2 of 32 saddles came out over 4 kJ/mol lower. The largest fall in a barrier was 41 kJ/mol (13%). The reaction enthalpies moved by a mean of 0.1 kJ/mol (0.04%). That leaves out 1 whose repeat hadn't ended.", "products_less_reactants": {"enthalpy_at_298_K_kJ_per_mol": {"ωB97M-V": 435.9, "PBE0-D3(BJ)": 425.7, "r²SCAN-D4": 421.6, "ωB97M(2)": 444.2, "CCSD(T)": 449.0}, "agreement": "The 5 values agree on its sign. They span 27 kJ/mol, or 6% of ωB97M-V's.", "its_parts_kJ_per_mol": {"ωB97M-V electronic energy": 445.9, "spin–orbit shift": -0.7, "PBE0-D3(BJ) zero-point energy": -8.6, "heating to 298 K": -0.7}, "PBE0-D3(BJ)_entropy_at_298_K_J_per_mol_K": 172, "ωB97M-V_Gibbs_energy_at_1_bar_kJ_per_mol": {"298 K": 385, "500 K": 347, "700 K": 311}, "D3(BJ)_dispersion's_part_of_PBE0's_value_kJ_per_mol": 11.6}, "the_broken_bond_in_PBE0-D3(BJ)": {"ligand": "OPh", "distances_Å": {"Hf–O": 1.876}, "bond_order": 1.08, "relaxed_force_constant_N_per_m": 464, "ligand's_intrinsic_charge_e": -0.29, "ligand's_Bader_charge_e": -0.59, "electronic_energy_to_part_the_unrelaxed_fragments_kJ_per_mol": 485, "their_relaxation_afterwards_kJ_per_mol": {"the rest": -24, "the ligand": -26}}, "ceilings_on_the_rate": {"method": "A rough ceiling, as no path was searched: the equilibrium constant, times the rate at which the two products would rejoin if every collision of hard spheres 5 Å across did so, and at most kT/h. A barrier to rejoining, a change of spin or the need to line up makes the real rate lower, perhaps by powers of ten. It's the forward rate alone, in the high-pressure limit, so a small molecule at a reactor's pressure can be far slower, and a surface far faster. The rates aren't checked against measurements, and an error of 10 kJ/mol changes one 8-fold at 300 °C. The methods share their entropies, whose error can be tenfold too, and isn't in the spread.", "200 °C": {"log10_of_the_rate_per_s": {"ωB97M-V": -29.2, "PBE0-D3(BJ)": -28.1, "r²SCAN-D4": -27.7, "ωB97M(2)": -30.2, "CCSD(T)": -30.7}, "spread_across_methods_in_powers_of_ten": 3.0, "in_ωB97M-V": {"set_by": "the products' parting", "ΔH_kJ_per_mol": 434, "log10_of_the_prefactor_of_exp(−ΔH/RT)_per_s": 18.7}}, "300 °C": {"log10_of_the_rate_per_s": {"ωB97M-V": -20.8, "PBE0-D3(BJ)": -19.9, "r²SCAN-D4": -19.5, "ωB97M(2)": -21.6, "CCSD(T)": -22.0}, "spread_across_methods_in_powers_of_ten": 2.5, "in_ωB97M-V": {"set_by": "the products' parting", "ΔH_kJ_per_mol": 433, "log10_of_the_prefactor_of_exp(−ΔH/RT)_per_s": 18.6}}, "400 °C": {"log10_of_the_rate_per_s": {"ωB97M-V": -14.9, "PBE0-D3(BJ)": -14.1, "r²SCAN-D4": -13.8, "ωB97M(2)": -15.6, "CCSD(T)": -15.9}, "spread_across_methods_in_powers_of_ten": 2.1, "in_ωB97M-V": {"set_by": "the products' parting", "ΔH_kJ_per_mol": 431, "log10_of_the_prefactor_of_exp(−ΔH/RT)_per_s": 18.6}}}, "species": [{"species": "HfCl3(OPh)", "name": "trichloro(phenoxo)hafnium", "formula": "C6H5Cl3HfO", "spin": "singlet", "starts_relaxed": {"by the learned potential": 24, "by DFT, until clearly higher": 1}, "in_PBE0-D3(BJ)": {"bonds_to_the_centre": [{"ligand": "Cl", "count": 3, "distances_Å": {"Hf–Cl": 2.32}, "bond_order": 1.02, "relaxed_force_constant_N_per_m": 248, "ligand's_intrinsic_charge_e": -0.35}, {"ligand": "OPh", "count": 1, "distances_Å": {"Hf–O": 1.876}, "bond_order": 1.08, "relaxed_force_constant_N_per_m": 464, "ligand's_intrinsic_charge_e": -0.29}], "angles_degrees": {"Cl–Hf–Cl": [110, 111], "Cl–Hf–O": [108, 109]}, "centre's_charge_e": {"intrinsic": 1.33, "Bader": 2.5}, "dipole_moment_D": 2.55, "highest_filled_level_eV": -7.2, "orbital_gap_eV": 5.66, "zero_point_energy_kJ_per_mol": 258.2, "entropy_at_298_K_J_per_mol_K": 484, "strongest_harmonic_infrared_bands_[cm⁻¹,km/mol]": [[387, 164], [957, 174], [1320, 600], [1536, 215], [1661, 86]], "atoms_Å": "Hf 0.000 0.000 0.000; Cl 1.257 0.647 1.839; Cl -1.656 -1.490 0.647; Cl -0.938 1.851 -1.040; C 2.778 -2.485 -1.738; C 3.602 -3.084 -2.676; C 3.593 -2.657 -3.996; C 2.752 -1.621 -4.377; C 1.922 -1.013 -3.450; C 1.941 -1.451 -2.133; O 1.134 -0.861 -1.223; H 2.774 -2.806 -0.704; H 4.256 -3.891 -2.371; H 4.239 -3.129 -4.725; H 2.740 -1.282 -5.405; H 1.261 -0.203 -3.731"}}, {"species": "HfCl3", "name": "hafnium trichloride", "formula": "Cl3Hf", "spin": "doublet", "⟨S²⟩_in_ωB97M-V": 0.751, "starts_relaxed": {"by the learned potential": 16, "by DFT, until clearly higher": 5}, "in_PBE0-D3(BJ)": {"bonds_to_the_centre": [{"ligand": "Cl", "count": 3, "distances_Å": {"Hf–Cl": 2.307}, "bond_order": 1.06, "relaxed_force_constant_N_per_m": 251, "ligand's_intrinsic_charge_e": -0.33}], "angles_degrees": {"Cl–Hf–Cl": [120]}, "centre's_charge_e": {"intrinsic": 1.0, "Bader": 1.93}, "centre's_intrinsic_spin_population": 1.05, "dipole_moment_D": 0.0, "highest_filled_level_eV": -6.13, "orbital_gap_eV": 3.63, "zero_point_energy_kJ_per_mol": 8.3, "entropy_at_298_K_J_per_mol_K": 347, "strongest_harmonic_infrared_bands_[cm⁻¹,km/mol]": [[393, 173]], "atoms_Å": "Hf 0.000 0.000 0.000; Cl 0.525 -2.243 0.124; Cl -2.089 0.659 -0.722; Cl 1.567 1.585 0.594"}}, {"species": "OPh", "name": "phenoxyl radical", "formula": "C6H5O", "smiles": "[O]c1ccccc1", "spin": "doublet", "⟨S²⟩_in_ωB97M-V": 0.799}], "run_times": ["search over shapes, conformers and spins, with the learned potential OrbMol-v2, 3 runs (4 to 16 atoms): 13 to 70 s each on 4 vCPUs (AMD EPYC).", "PBE0-D3(BJ) relaxations and vibrations, in the DFT code (16 atoms): 444 s on 8 vCPUs (AMD EPYC).", "single points in four functionals, with PBE0's charges and bond orders, in the DFT code (16 atoms): 210 s on 8 vCPUs (AMD EPYC).", "PBE0-D3(BJ) relaxations and vibrations, in the DFT code, 2 runs (4 to 12 atoms): 124 to 500 s each on 4 vCPUs (AMD EPYC).", "single points in four functionals, with PBE0's charges and bond orders, in the DFT code, 2 runs (4 to 12 atoms): 69 to 112 s each on 4 vCPUs (AMD EPYC).", "PBE0 single points without and with spin–orbit coupling, in the DFT code (16 atoms): 19 s on 8 vCPUs (AMD EPYC).", "CCSD(T) in a triple-zeta basis, and MP2 in a quadruple-zeta one, in the DFT code (16 atoms): 26 s on one H200.", "PBE0 single points without and with spin–orbit coupling, in the DFT code, 2 runs (4 to 12 atoms): 28 to 41 s each on 4 vCPUs (AMD EPYC).", "CCSD(T) in a triple-zeta basis, and MP2 in a quadruple-zeta one, in the DFT code (4 atoms): 118 s on 8 vCPUs (AMD EPYC).", "CCSD(T) in a triple-zeta basis, and MP2 in a quadruple-zeta one, in the DFT code (12 atoms): 214 s on 16 vCPUs (AMD EPYC).", "PBE0-D3(BJ) single points of the two unrelaxed fragments, in the DFT code (4 atoms): 12 s on 8 vCPUs (AMD EPYC)."]}